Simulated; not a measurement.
{"formula": "Ca2HgPb", "space_group": "Fm-3m", "property": "relaxed structure and formation energy", "method": {"name": "r²SCAN", "program": "our DFT code", "known_error": "On alloys and other crystals with few anions or none in our tests, it missed measured formation enthalpies by 0.05 eV per atom and volumes by 1.5% on average. Its competing phases and elements may have used any of our builds. Put on one zero, their energies agreed within 0.13 meV per atom in nine of ten, but about one magnetic run in fifty ended in another state."}, "notes": ["A learned potential took the relaxation's first steps, and DFT finished it. No distortion of lower symmetry was looked for, except any that an order of spins or orbitals brings, so the crystal may be unstable against one.", "The hull is built from a list of measured and predicted phases of these elements, in the same method. Most of those were relaxed by a learned potential and then loosely by DFT, which in a few left the potential's cell as it was.", "Without spin–orbit coupling, which lowers free atoms of Tl, Pb, Bi and Po, the cohesive energy is too high.", "Our list of phases has no other structure of this formula, so none was compared.", "The relaxed crystal is itself among the listed phases, one from the Materials Project.", "Without spin–orbit coupling, the gap in r²SCAN of a compound of Pb, Bi or Po can be far wider than the real one, as it is in PbTe and Bi₂Te₃.", "With spin–orbit coupling a gap in r²SCAN is usually too narrow, so it needn't be nearer the real one than the gap without."], "caution": "Some of these results are doubtful; see the notes after them.", "structure": {"cell": {"a": 7.698}, "sites": [["Ca", "8c", 0.25, 0.25, 0.25], ["Hg", "4a", 0, 0, 0], ["Pb", "4b", 0.5, 0.5, 0.5]], "relaxed_in": "r²SCAN", "before_relaxation": {"source": "a calculated one from the Materials Project", "space_group": "Fm-3m", "cell": {"a": 7.711}, "sites": [["Ca", "8c", 0.25, 0.25, 0.25], ["Hg", "4a", 0, 0, 0], ["Pb", "4b", 0.5, 0.5, 0.5]]}}, "values": {"formation_energy_eV_per_atom": -0.706, "energy_above_hull_meV_per_atom": 0, "cohesive_energy_eV_per_atom": 2.57, "band_gap_eV": 0.13, "gap_is_direct": true, "least_direct_gap_eV": 0.13, "density_g_per_cm3": 7.11, "volume_Å3_per_atom": 28.51, "magnetic_order": "none", "formation_energy_with_spin_orbit_eV_per_atom": -0.741, "band_gap_with_spin_orbit_eV": 0.0, "states_at_fermi_level_with_spin_orbit_per_eV_per_atom": 0.04, "dimensions_of_bonding": 3, "is_polar": false, "nearest_neighbours_Å": {"Ca–Hg": 3.33, "Ca–Pb": 3.33}, "neighbours": {"Ca": "4 Hg at 3.33 Å, 4 Pb at 3.33 Å and 6 Ca at 3.85 Å", "Hg": "8 Ca at 3.33 Å [cube]", "Pb": "8 Ca at 3.33 Å [cube]"}, "shortest_distances_of_other_pairs_Å": {"Hg–Pb": 3.85}, "lowest_mixture_of_other_formulas": [{"formula": "Ca6Hg5Pb", "space_group": "Immm", "share_of_atoms": 0.6, "formation_energy_eV_per_atom": -0.632, "structure_is_from": "Alexandria"}, {"formula": "CaPb", "space_group": "P4/mmm", "share_of_atoms": 0.4, "formation_energy_eV_per_atom": -0.656, "structure_is_from": "the Materials Project"}], "energy_above_that_mixture_meV_per_atom": -65}, "notes_on_the_results": {"notes": ["The values with spin–orbit coupling rest on a further run, with no atom moved. All the others leave it out. In our tests on six compounds, our DFT code and VASP differed by 0.01 eV per atom on average in the coupling's effect on the formation energy. The states at the Fermi level that it has with the coupling are averaged over about 0.1 eV. The states vary steeply with energy near the Fermi level, so their average can be far from the density at that level itself.", "With a gap as narrow as this crystal's, r²SCAN can put the wrong valley lowest, as it does in Ge.", "The formation energy is relative to fcc Ca, solid Hg and fcc Pb.", "No moments survive from a start with parallel spins.", "The band gap is direct, at L.", "With spin–orbit coupling any gap is at most 0.02 eV."]}, "run_times": {"relaxation_and_ground_state": ["The learned potential PET-MAD, first guess at the structure, which DFT may not use (4 atoms): 10 s on 4 vCPUs (Intel Xeon).", "Our DFT code, r²SCAN single point, 6 runs (4 atoms): from 3 s (7×7×7 k-mesh) to 5 s (5×5×5 k-mesh, spin-polarised, light settings) on 4 vCPUs (AMD EPYC), summing to 23 s.", "Our DFT code, r²SCAN relaxation (4 atoms, 6×6×6 k-mesh, 4 steps): 8 s on 4 vCPUs (AMD EPYC).", "Our DFT code, r²SCAN single point with band energies, 4 runs (4 atoms, 6×6×6 k-mesh): from 4 s (bands at 27 k-points) to 6 s (bands at 47 k-points) on 4 vCPUs (AMD EPYC), summing to 20 s.", "Our DFT code, r²SCAN+SOC single point with band energies (4 atoms, 5×5×5 k-mesh, bands at 9 k-points): 4 s on 4 vCPUs (AMD EPYC).", "Our DFT code, r²SCAN+SOC single point with band energies (4 atoms, 5×5×5 k-mesh, with a search for the band edges over many further k-points): 5 s on 16 vCPUs (AMD EPYC).", "Our DFT code, r²SCAN+SOC single point with density of states (4 atoms, 11×11×11 k-mesh): 13 s on 16 vCPUs (AMD EPYC).", "Together these used 9.1 vCPU-minutes."]}}